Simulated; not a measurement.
{"formula": "Rb3GaF6", "space_group": "P2_1/c", "property": "refractive index and optical absorption", "method": {"name": "r²SCAN by independent particles, moved to HSE06's gap, without excitons, local fields, phonons or spin–orbit coupling", "program": "dft", "known_error": "In our tests on 54 crystals with direct gaps over 1.2 eV, it missed the refractive index measured below the gap by 3% on average, while Abbe numbers were about a quarter too high, and absorption near the edge was often only half the measured."}, "notes": ["The onsets rest on HSE06's gap, which is too narrow in such halides, and leave out excitons, which lower a real edge and so take back part of that error. In our tests on five, that gap lay from 1.5 eV under the measured edge of absorption to 0.3 above it.", "The remaining notes are on the crystal's structure and ground state.", "The gap of a halide in r²SCAN is typically 25 to 35% too narrow, by our tests."], "structure": {"cell": {"a": 6.308, "b": 6.395, "c": 10.926, "beta": 124.75}, "sites": [["Rb", "2a", 0, 0, 0], ["Rb", "4e", 0.2589, 0.036, 0.7508], ["Ga", "2d", 0.5, 0, 0.5], ["F", "4e", 0.2276, 0.0229, 0.2946], ["F", "4e", 0.2885, 0.6699, 0.032], ["F", "4e", 0.3755, 0.2434, 0.5406]], "relaxed_in": "r²SCAN", "starting_structure": "a calculated one from the Alexandria database"}, "values": {"refractive_index_at_long_wavelengths": 1.43, "electronic_permittivity": 2.04, "refractive_index_at_589_nm": 1.43, "birefringence_at_long_wavelengths": 0.0, "birefringence_at_589_nm": 0.0, "abbe_number": 100, "onset_of_direct_absorption_at_1_per_μm_eV": 8.65, "onset_above_band_gap_eV": 0.41, "onset_of_direct_absorption_at_10_per_μm_eV": 9.17, "direct_absorption_at_589_nm_per_μm": 0, "efficiency_of_an_ideal_solar_cell_0.5_μm_thick_by_direct_absorption_percent": 0.0}, "ground_state": {"method": "r²SCAN", "program": "dft", "energy_above_hull_meV_per_atom": 7, "magnetic_order": "none"}, "notes_on_the_results": {"notes": ["Every transition is moved up by 1.36 eV, which makes the least direct gap 8.29 eV, as in HSE06. The band gap in HSE06 is 8.24 eV, and without phonons nothing is absorbed between the two.", "The transition across r²SCAN's least direct gap, at Γ, is forbidden or nearly so: its Kane energy 2|p|²/m is under 0.01 eV. The first transition at that point whose mean Kane energy is 1 eV or more lies 0.36 eV higher.", "Direct absorption that is under 1 per μm, but can still matter in a thick piece, begins at the least direct gap of 8.29 eV.", "The polarisations' onsets lie close together: their spread, from where one reaches 1 per μm to where all do, is 0.01 eV.", "Up to 15 eV, the mean ε₂, smoothed by 0.1 eV, has peaks of 1.2 at 10.8 eV and 1.8 at 12.6 eV.", "The remaining notes are on the crystal's structure and ground state.", "The crystal lies 7 meV per atom above another structure of this formula, one built by analogy with a form of Rb₂KGaF₆, in space group I4/m."]}, "run_times": {"this_property": ["HSE06 single point with band energies (20 atoms, 18 k-points, bands at 7 k-points): 24 s on 16 vCPUs (Intel Xeon).", "r²SCAN single point with independent-particle optics (20 atoms, 60 k-points, 165 bands, k·p interpolation between the k-points): 2.5 min on 4 vCPUs (Intel Xeon).", "r²SCAN single point with independent-particle optics (20 atoms, 60 k-points, 1 k-point for the optics, 52 empty bands): 41 s on 4 vCPUs (Intel Xeon).", "Together these used 19 vCPU-minutes."]}}